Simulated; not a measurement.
{"series": "Ions by the loss of O from Se(O)X2, in the gas", "what_changes": "the ligand X", "about": "These values are gathered from the members' own records, and the series may have further members that aren't given here. A pair of members is compared in the methods that have both. The methods disagree on it if two put it in opposite orders, each by more than any stated margin, and it's otherwise too close to tell if one is within that margin. Signs are counted likewise. A percentage is null where the mean size is within the margin. Agreement between methods doesn't show that they're right.", "quantities": [{"quantity": "the threshold at 0 K of dissociative attachment, with the electron on what is lost, in eV", "methods_and_checks": ["A threshold is the least energy that an electron has to bring for the parts at rest, with no barrier or resonance calculated, and a negative one means that the step gives out energy. Single points in PySCF, in a triple-zeta basis with diffuse functions (quadruple zeta for CCSD(T)), on ωB97X-D3(BJ) structures, with a shared spin–orbit shift and, unless the value is vertical, zero-point energy. A member may never have been made. Each ion has the lowest form that any start reached. Other isomers weren't searched for, and may lie lower. Thresholds of attachment aren't checked against measurements."], "members": [{"member": "e⁻ + SeOF2 → SeF2 + O⁻ (X = F)", "ωB97M-V": 2.93, "PBE0-D3(BJ)": 3.1, "r²SCAN-D4": 3.27, "B2GP-PLYP-D3(BJ)": 3.11, "CCSD(T)": 3.15}, {"member": "e⁻ + SeOCl2 → SeCl2 + O⁻ (X = Cl)", "ωB97M-V": 2.07, "PBE0-D3(BJ)": 2.28, "r²SCAN-D4": 2.48, "B2GP-PLYP-D3(BJ)": 2.29, "CCSD(T)": 2.29}, {"member": "e⁻ + SeOBr2 → SeBr2 + O⁻ (X = Br)", "ωB97M-V": 1.91, "PBE0-D3(BJ)": 2.16, "r²SCAN-D4": 2.37, "B2GP-PLYP-D3(BJ)": 2.16, "CCSD(T)": 2.15}, {"member": "e⁻ + SeO(OH)2 → Se(OH)2 + O⁻ (X = OH, hydroxo)", "ωB97M-V": 2.56, "PBE0-D3(BJ)": 2.7, "r²SCAN-D4": 2.8, "B2GP-PLYP-D3(BJ)": 2.69, "CCSD(T)": 2.74}], "agreement": {"margin": 0.05, "all methods": {"on_each_member's_sign": {"agree": 4, "disagree": 0}, "on_each_pair's_order": {"agree": 6, "disagree": 0}}, "PBE0-D3(BJ) against ωB97M-V": {"on_each_member's_sign": {"agree": 4, "disagree": 0}, "on_each_pair's_order": {"agree": 6, "disagree": 0}, "mean_difference": 0.193, "mean_absolute_difference_as_percent_of_the_mean_size": 8.1, "mean_absolute_difference_in_changes_between_members_as_percent_of_their_mean_size": 10.4}, "r²SCAN-D4 against ωB97M-V": {"on_each_member's_sign": {"agree": 4, "disagree": 0}, "on_each_pair's_order": {"agree": 6, "disagree": 0}, "mean_difference": 0.362, "mean_absolute_difference_as_percent_of_the_mean_size": 15.3, "mean_absolute_difference_in_changes_between_members_as_percent_of_their_mean_size": 20.6}, "B2GP-PLYP-D3(BJ) against ωB97M-V": {"on_each_member's_sign": {"agree": 4, "disagree": 0}, "on_each_pair's_order": {"agree": 6, "disagree": 0}, "mean_difference": 0.195, "mean_absolute_difference_as_percent_of_the_mean_size": 8.2, "mean_absolute_difference_in_changes_between_members_as_percent_of_their_mean_size": 11.3}, "CCSD(T) against ωB97M-V": {"on_each_member's_sign": {"agree": 4, "disagree": 0}, "on_each_pair's_order": {"agree": 6, "disagree": 0}, "mean_difference": 0.215, "mean_absolute_difference_as_percent_of_the_mean_size": 9.1, "mean_absolute_difference_in_changes_between_members_as_percent_of_their_mean_size": 5.1}}}, {"quantity": "the threshold at 0 K of dissociative ionisation, in eV", "methods_and_checks": ["A threshold is the least energy that an electron has to bring for the parts at rest, with no barrier or resonance calculated, and a negative one means that the step gives out energy. Single points in PySCF, in a triple-zeta basis with diffuse functions (quadruple zeta for CCSD(T)), on ωB97X-D3(BJ) structures, with a shared spin–orbit shift and, unless the value is vertical, zero-point energy. A member may never have been made. Each ion has the lowest form that any start reached. Other isomers weren't searched for, and may lie lower. The check that follows covers only the members that are marked as within it. On 16 measured thresholds of dissociative ionisation (of halomethanes, three hydrides and three carbonyls), ωB97M-V is off by a mean of 0.25 eV (2.1%), which passes the limit of 3% that was set beforehand, as do its trends."], "members": [{"member": "e⁻ + SeOF2 → SeF2⁺ + O + 2 e⁻ (X = F)", "ωB97M-V": 14.23, "PBE0-D3(BJ)": 14.24, "r²SCAN-D4": 14.44, "B2GP-PLYP-D3(BJ)": 14.29, "CCSD(T)": 14.41}, {"member": "e⁻ + SeOCl2 → SeCl2⁺ + O + 2 e⁻ (X = Cl)", "ωB97M-V": 12.78, "PBE0-D3(BJ)": 12.78, "r²SCAN-D4": 13.02, "B2GP-PLYP-D3(BJ)": 12.86, "CCSD(T)": 12.97}, {"member": "e⁻ + SeOBr2 → SeBr2⁺ + O + 2 e⁻ (X = Br)", "ωB97M-V": 12.34, "PBE0-D3(BJ)": 12.34, "r²SCAN-D4": 12.59, "B2GP-PLYP-D3(BJ)": 12.42, "CCSD(T)": 12.53}, {"member": "e⁻ + SeO(OH)2 → Se(OH)2⁺ + O + 2 e⁻ (X = OH, hydroxo)", "ωB97M-V": 12.78, "PBE0-D3(BJ)": 12.74, "r²SCAN-D4": 12.9, "B2GP-PLYP-D3(BJ)": 12.79, "CCSD(T)": 12.96}], "agreement": {"margin": 0.05, "all methods": {"on_each_member's_sign": {"agree": 4, "disagree": 0}, "on_each_pair's_order": {"agree": 5, "disagree": 0, "too_close_to_tell": 1}}, "PBE0-D3(BJ) against ωB97M-V": {"on_each_member's_sign": {"agree": 4, "disagree": 0}, "on_each_pair's_order": {"agree": 5, "disagree": 0, "too_close_to_tell": 1}, "mean_difference": -0.0075, "mean_absolute_difference_as_percent_of_the_mean_size": 0.1, "mean_absolute_difference_in_changes_between_members_as_percent_of_their_mean_size": 2.6}, "r²SCAN-D4 against ωB97M-V": {"on_each_member's_sign": {"agree": 4, "disagree": 0}, "on_each_pair's_order": {"agree": 5, "disagree": 0, "too_close_to_tell": 1}, "mean_difference": 0.205, "mean_absolute_difference_as_percent_of_the_mean_size": 1.6, "mean_absolute_difference_in_changes_between_members_as_percent_of_their_mean_size": 7.4}, "B2GP-PLYP-D3(BJ) against ωB97M-V": {"on_each_member's_sign": {"agree": 4, "disagree": 0}, "on_each_pair's_order": {"agree": 5, "disagree": 0, "too_close_to_tell": 1}, "mean_difference": 0.0575, "mean_absolute_difference_as_percent_of_the_mean_size": 0.4, "mean_absolute_difference_in_changes_between_members_as_percent_of_their_mean_size": 4.1}, "CCSD(T) against ωB97M-V": {"on_each_member's_sign": {"agree": 4, "disagree": 0}, "on_each_pair's_order": {"agree": 5, "disagree": 0, "too_close_to_tell": 1}, "mean_difference": 0.185, "mean_absolute_difference_as_percent_of_the_mean_size": 1.4, "mean_absolute_difference_in_changes_between_members_as_percent_of_their_mean_size": 0.7}}}, {"quantity": "the threshold at 0 K of dissociative attachment, with the electron on what remains, in eV", "methods_and_checks": ["A threshold is the least energy that an electron has to bring for the parts at rest, with no barrier or resonance calculated, and a negative one means that the step gives out energy. Single points in PySCF, in a triple-zeta basis with diffuse functions (quadruple zeta for CCSD(T)), on ωB97X-D3(BJ) structures, with a shared spin–orbit shift and, unless the value is vertical, zero-point energy. A member may never have been made. Each ion has the lowest form that any start reached. Other isomers weren't searched for, and may lie lower. Thresholds of attachment aren't checked against measurements."], "members": [{"member": "e⁻ + SeOF2 → SeF2⁻ + O (X = F)", "ωB97M-V": 2.31, "PBE0-D3(BJ)": 2.31, "r²SCAN-D4": 2.53, "B2GP-PLYP-D3(BJ)": 2.33, "CCSD(T)": 2.52}, {"member": "e⁻ + SeOCl2 → SeCl2⁻ + O (X = Cl)", "ωB97M-V": 1.14, "PBE0-D3(BJ)": 1.18, "r²SCAN-D4": 1.38, "B2GP-PLYP-D3(BJ)": 1.2, "CCSD(T)": 1.32}, {"member": "e⁻ + SeOBr2 → SeBr2⁻ + O (X = Br)", "ωB97M-V": 0.92, "PBE0-D3(BJ)": 0.98, "r²SCAN-D4": 1.19, "B2GP-PLYP-D3(BJ)": 1.03, "CCSD(T)": 1.09}, {"member": "e⁻ + SeO(OH)2 → Se(OH)2⁻ + O (X = OH, hydroxo)", "ωB97M-V": 3.39, "PBE0-D3(BJ)": 3.34, "r²SCAN-D4": 3.42, "B2GP-PLYP-D3(BJ)": 3.33, "CCSD(T)": 3.5}], "agreement": {"margin": 0.05, "all methods": {"on_each_member's_sign": {"agree": 4, "disagree": 0}, "on_each_pair's_order": {"agree": 6, "disagree": 0}}, "PBE0-D3(BJ) against ωB97M-V": {"on_each_member's_sign": {"agree": 4, "disagree": 0}, "on_each_pair's_order": {"agree": 6, "disagree": 0}, "mean_difference": 0.0125, "mean_absolute_difference_as_percent_of_the_mean_size": 1.9, "mean_absolute_difference_in_changes_between_members_as_percent_of_their_mean_size": 4.3}, "r²SCAN-D4 against ωB97M-V": {"on_each_member's_sign": {"agree": 4, "disagree": 0}, "on_each_pair's_order": {"agree": 6, "disagree": 0}, "mean_difference": 0.19, "mean_absolute_difference_as_percent_of_the_mean_size": 9.8, "mean_absolute_difference_in_changes_between_members_as_percent_of_their_mean_size": 8.6}, "B2GP-PLYP-D3(BJ) against ωB97M-V": {"on_each_member's_sign": {"agree": 4, "disagree": 0}, "on_each_pair's_order": {"agree": 6, "disagree": 0}, "mean_difference": 0.0325, "mean_absolute_difference_as_percent_of_the_mean_size": 3.2, "mean_absolute_difference_in_changes_between_members_as_percent_of_their_mean_size": 6.4}, "CCSD(T) against ωB97M-V": {"on_each_member's_sign": {"agree": 4, "disagree": 0}, "on_each_pair's_order": {"agree": 6, "disagree": 0}, "mean_difference": 0.168, "mean_absolute_difference_as_percent_of_the_mean_size": 8.6, "mean_absolute_difference_in_changes_between_members_as_percent_of_their_mean_size": 3.6}}}]}